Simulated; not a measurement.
{"formula": "Sc2Rh3Sn", "space_group": "P-3m1", "property": "Mössbauer parameters", "of": {"nucleus": "119Sn"}, "method": {"name": "r²SCAN", "program": "dft", "known_error": "In our tests its isomer shifts missed 27 measured ones by 0.12 mm/s on average, and its splittings were typically a quarter off, and too large for tin(II)."}, "notes": ["The parameters are for atoms at rest. Velocities are for the γ ray of 23.87 keV. The splitting has the sign of eQVzz, for the excited level's tabulated quadrupole moment Q of −132 mb (Stone, IAEA, INDC(NDS)-0833, 2021).", "The isomer shift is against CaSnO₃ or SnO₂, from the density at the nucleus by a straight line that is fitted to the measured shifts of 27 sites. How well it ranks similar crystals hasn't been tested.", "Spin–orbit coupling is left out, which can move the gradients at and beside Sn. In our tests it moved some heavy elements' by next to nothing, and Bi's in Bi₂Se₃ by over half."], "structure": {"cell": {"a": 4.531, "c": 5.545}, "sites": [["Sc", "2d", "1/3", "2/3", 0.1761], ["Rh", "1a", 0, 0, 0], ["Rh", "2d", "1/3", "2/3", 0.6813], ["Sn", "1b", 0, 0, 0.5]], "relaxed_in": "r²SCAN", "starting_structure": "a calculated one from the Alexandria database"}, "values": {"sites": {"Sn": {"isomer_shift_mm_per_s": 1.33, "quadrupole_splitting_mm_per_s": 0.39, "Vzz_1e21_V_per_m2": -4.75, "asymmetry": 0, "Vzz_axis": "along c (towards a neighbouring Rh)"}}}, "ground_state": {"method": "r²SCAN", "program": "dft", "energy_above_hull_meV_per_atom": 15, "magnetic_order": "none"}, "notes_on_the_results": {"notes": ["By Löwdin's projections, Sn's valence shell holds 1.32 s and 3.01 p electrons, of which the p orbital along the axis of Vzz holds 1.03 electrons, and the two across it 0.99 each on average. These counts move charge from anions to cations, so they compare only between sites with like neighbours, and to about 0.03 electron. In our tests an imbalance of under 0.2 electron followed the gradient poorly. In a few test crystals an s electron was worth about +3.6 mm/s of shift, and a p electron −0.4."]}, "run_times": {"this_property": ["r²SCAN single point with electric field gradients (6 atoms, 3,888 k-points): 7 s on 16 vCPUs (AMD EPYC).", "r²SCAN single point with electric field gradients (6 atoms, 2,304 k-points): 21 s on 4 vCPUs (AMD EPYC).", "r²SCAN single point (6 atoms, 972 k-points): 17 s on 4 vCPUs (AMD EPYC).", "Together these used 4.4 vCPU-minutes."]}}